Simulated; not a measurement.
{"formula": "SrClF", "space_group": "P4/nmm", "property": "point defect", "of": {"defect": "S on Cl's site"}, "method": {"name": "r²SCAN supercell at one k-point, searched from several starting structures in PBEsol, corrected for its size, and set against HSE06's band edges", "program": "VASP 6.6.1, with our DFT code for the band edges and the permittivity, and pydefect 0.10.1 for the correction", "known_error": "Twenty-four acceptors' levels were 0.26 eV from measured ones on average, and mostly too deep; formation energies were 0.5 eV off for Schottky and Frenkel pairs, nearly all in halides, and a like calculation of neutral oxygen vacancies was 0.8 eV off."}, "notes": ["Only the nearest neighbours are listed, so longer bonds may be left out.", "The remaining notes are on the crystal's structure and ground state.", "The gap of a halide in r²SCAN is typically 25 to 35% too narrow, by our tests."], "caution": "Some of these results are doubtful; see the notes after them.", "values": {"stable_charges": null, "transition_levels": null, "formation_energy_with_fermi_level_at_valence_band_top_eV": null, "formation_energy_with_fermi_level_in_mid_gap_eV": null}, "structure": {"origin_choice": 2, "cell": {"a": 4.124, "c": 6.98}, "sites": [["Sr", "2c", 0.25, 0.25, 0.2002], ["Cl", "2c", 0.25, 0.25, 0.6453], ["F", "2a", 0.75, 0.25, 0]], "relaxed_in": "r²SCAN", "starting_structure": "a measured one from the Crystallography Open Database"}, "ground_state": {"method": "r²SCAN", "program": "our DFT code", "energy_above_hull_meV_per_atom": 0, "magnetic_order": "none"}, "notes_on_the_results": {"notes": ["Charges from +3 to −1 were calculated, in a supercell of 48 atoms whose images lie 10.8 Å apart. There, at one mean-value k-point, away from Γ, VASP relaxed 17 defect structures with PBEsol, and then, with r²SCAN, the best at each charge that the defect held. A relaxation stops, often at its first step in the second functional, once it is predicted to gain under 4 meV more in the first or 8 meV in the second, and that gain is counted. One that runs out of steps may have up to 50 meV left. The size correction (after Kumagai and Oba) uses a static permittivity of 8.1.", "The band edges are HSE06's, by our DFT code, 7.4 eV apart. Aligned by the mean electrostatic potential, HSE06's valence-band top lies 0.60 eV below r²SCAN's, and its conduction-band bottom 0.26 eV above r²SCAN's, whose gap is 6.51 eV with the supercell's settings. Unless it is said below, a deep level stays put while those edges move, so its depth changes by that edge's shift.", "The defect's levels aren't settled, since at a charge of +1 a run didn't finish or didn't settle.", "The study goes on without counting those runs of the defect, so none of the numbers below is settled. As the Fermi level rises through the gap, the defect's charge goes from +3 to +2, then +1, then 0, then −1. (+3/+2) lies 0.64 eV above the valence-band top and 6.72 eV below the conduction-band bottom. (+2/+1) lies 0.90 eV above the valence-band top and 6.47 eV below the conduction-band bottom. (+1/0) lies 2.02 eV above the valence-band top and 5.35 eV below the conduction-band bottom. (0/−1) lies 2.96 eV above the valence-band top and 4.40 eV below the conduction-band bottom. A missing state could only deepen the acceptor level.", "At a charge of −1, it has 5 Sr at 2.99 Å, 4 F at 3.28 Å and 4 Cl at 3.64 Å, where Cl had 5 Sr at 3.11 Å, 4 F at 3.22 Å and 4 Cl at 3.55 Å. At a charge of 0, with one unpaired electron and 84% of the atoms' spin on one S, it has 5 Sr at 3.05 to 3.36 Å, 4 F at 3.11 Å and 4 Cl at 3.61 Å, where Cl had 5 Sr at 3.11 Å, 4 F at 3.22 Å and 4 Cl at 3.55 Å. At a charge of +1, it has 3 Cl at 2.08 to 3.47 Å, 4 Sr at 2.96 to 3.27 Å and 2 F at 3.31 Å, where Cl had 5 Sr at 3.11 Å, 4 F at 3.22 Å and 4 Cl at 3.55 Å (of which 1 Sr is now 3.76 Å away, 1 Cl is now 3.79 Å away and 2 F are now 3.53 Å away), and lies 0.6 Å off the site, and one Cl atom has moved 0.9 Å towards the defect's site. At a charge of +2, with one unpaired electron and 84% of the atoms' spin on one S and one Cl, it has 4 Cl at 2.00 to 3.74 Å and 2 Sr at 2.96 to 3.11 Å, where Cl had 5 Sr at 3.11 Å, 4 F at 3.22 Å and 4 Cl at 3.55 Å (of which 3 Sr are now 3.52 to 4.19 Å away and 4 F are now 3.52 to 4.06 Å away), and lies 1.0 Å off the site. At a charge of +3, it has 3 Cl at 2.01 to 3.17 Å, 1 Sr at 2.89 Å and 1 F at 3.18 Å, where Cl had 5 Sr at 3.11 Å, 4 F at 3.22 Å and 4 Cl at 3.55 Å (of which 4 Sr are now 3.34 to 4.73 Å away, 1 Cl is now 4.54 Å away and 3 F are now 3.69 to 4.53 Å away), and lies 1.6 Å off the site, and one Cl atom has moved 2.1 Å towards the defect's site.", "Formation energy, not settled: 0.61 eV with the Fermi level in mid-gap (−2.23 eV at the valence-band top and −3.08 eV at the conduction-band bottom), under the conditions of growth that favour the defect most, with chemical potentials, counted from the elements at 0 K, of 0.00 eV for S and −2.00 eV for Cl, in equilibrium with elemental S, solid SrF₂ from the Materials Project and solid SrS from the Materials Project. Where the energy is below zero, the defect would form until it had moved the Fermi level.", "At a charge of 0 the defect can capture an electron from the conduction-band bottom, which frees 4.40 eV. Its luminescence isn't settled, since its levels aren't, so these numbers are only for information. The atoms then move, by 3.7 amu^½ Å in mass-weighted distance, and give 1.17 eV to phonons, so the emission peaks at 3.23 eV. Of that relaxation, 0.53 eV is the correction for the cell's size, mostly for the ions' polarisation beyond it. The motion and its forces are only those within the cell. By the forces that set off that motion, the phonons' mean energy is 28 meV, and so the Huang–Rhys factor is 42. That makes the band 0.43 eV wide at half its height in the cold, and 0.61 eV at 300 K. The two states' parabolas cross 2.2 eV up, which is the classical barrier to capture without light. Any error in HSE06's gap passes into these energies.", "At a charge of +1 at least one starting structure didn't settle, or rearranged the whole cell, and is left out."]}, "run_times": {"this_property": ["Our DFT code, r²SCAN single point (6 atoms, 72 k-points): 8 s on 4 vCPUs (Intel Xeon).", "Our DFT code, HSE06 single point (6 atoms, 75 k-points): 8 s on 16 vCPUs (Intel Xeon).", "Our DFT code, r²SCAN single point with band energies (6 atoms, 245 k-points, bands at 4 k-points): 9 s on 4 vCPUs (Intel Xeon).", "Our DFT code, r²SCAN DFPT Γ-point phonons, permittivity and Born charges with their ground state (6 atoms, 72 k-points, further k-points of its own for the field's response): 15 s on 4 vCPUs (AMD EPYC).", "pydefect, finite-size charge corrections, 19 runs: 2 to 4 s each on 4 vCPUs (AMD EPYC), summing to 52 s.", "Its runs, timed or not, include those on the perfect crystal, and any on an element, but not those behind its hull of competing phases."]}}